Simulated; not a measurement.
{"formula": "Ba2LaBiO6", "space_group": "P2_1/c", "property": "relaxed structure and formation energy", "method": {"name": "r²SCAN", "program": "dft", "known_error": "On oxides and halides in our tests, it missed measured formation enthalpies by 0.07 eV per atom and volumes by 1% on average. Its competing phases and elements may have used any of our builds. Put on one zero, their energies agreed within 0.13 meV per atom in nine of ten, but about one magnetic run in fifty ended in another state."}, "notes": ["A learned potential took the relaxation's first steps, and DFT finished it. No distortion of lower symmetry was looked for, except any that an order of spins or orbitals brings, so the crystal may be unstable against one.", "The values with spin–orbit coupling rest on a further run, with no atom moved. All the others leave it out. In our tests on four compounds of Pb, formation energies lay 0.12 eV per atom below measured enthalpies on average without the coupling, and 0.03 below with it.", "The hull is built from a list of measured and predicted phases of these elements, in the same method. Most of those were relaxed by a learned potential and then loosely by DFT, which in a few left the potential's cell as it was.", "Without spin–orbit coupling, which lowers free atoms of Tl, Pb, Bi and Po, the cohesive energy is too high.", "A label such as O1 counts that element's sites, in the structure's order.", "Through its 9 O, Ba shares faces with 1 La and 1 Bi, edges with 6 Ba, 3 La and 3 Bi, and corners with 6 Ba. Through its 6 O, La shares faces with 2 Ba, edges with 6 Ba, and corners with 6 Bi. Through its 6 O, Bi shares faces with 2 Ba, edges with 6 Ba, and corners with 6 La.", "The formation energy is relative to bcc Ba, double hcp La, rhombohedral Bi and O₂ molecules.", "The gap in r²SCAN is typically 20 to 30% too narrow, by our tests."], "values": {"formation_energy_eV_per_atom": -2.6, "energy_above_hull_meV_per_atom": 0, "cohesive_energy_eV_per_atom": 5.33, "band_gap_eV": 2.66, "gap_is_direct": false, "least_direct_gap_eV": 2.74, "density_g_per_cm3": 7.0, "volume_Å3_per_atom": 17.05, "magnetic_order": "none", "formation_energy_with_spin_orbit_eV_per_atom": -2.554, "band_gap_with_spin_orbit_eV": 2.61, "least_direct_gap_with_spin_orbit_eV": 2.78, "dimensions_of_bonding": 3, "is_polar": false, "nearest_neighbours_Å": {"Bi–O": 2.11, "La–O": 2.36, "Ba–O": 2.72}, "neighbours": {"Ba": "9 O at 2.72 to 3.36 Å [3 more O at 3.54 to 3.63 Å]", "La": "6 O (2 at 2.36, 2 at 2.37 and 2 at 2.38 Å) [LaO₆ octahedron]", "Bi": "6 O at 2.11 Å [BiO₆ octahedron]", "O1": "1 Bi at 2.11 Å, 1 La at 2.38 Å and 3 Ba (1 at 2.72, 1 at 2.95 and 1 at 3.36 Å)", "O2": "1 Bi at 2.11 Å, 1 La at 2.36 Å and 3 Ba (1 at 2.77, 1 at 2.94 and 1 at 3.23 Å)", "O3": "1 Bi at 2.11 Å, 1 La at 2.37 Å and 3 Ba (1 at 2.75, 1 at 2.97 and 1 at 3.17 Å)"}, "shortest_distances_of_other_pairs_Å": {"Ba–Bi": 3.7, "Ba–La": 3.72}, "lowest_mixture_of_other_formulas": [{"formula": "Ba4Bi2O9", "space_group": "P-1", "share_of_atoms": 0.75, "formation_energy_eV_per_atom": -2.152, "structure_is_by_analogy": true}, {"formula": "La2O3", "space_group": "P-3m1", "share_of_atoms": 0.25, "formation_energy_eV_per_atom": -3.683, "structure_is_from": "the Materials Project"}], "energy_above_that_mixture_meV_per_atom": -66}, "measured": ["Measured on Ba2LaBiO6 (C2/m): band gap 1.6 eV (optical absorption).", "Measured on Ba2LaBiO6 (monoclinic double perovskite, C2/m): optical gap 1.77 eV (powder, diffuse reflectance).", "Measured on Ba2LaBiO6 (phase not stated): optical gap 1.77 eV (powder, square-root (indirect-type) extrapolation, diffuse reflectance)."], "structure": {"cell": {"a": 6.24, "b": 6.22, "c": 10.739, "beta": 125.11}, "sites": [["Ba", "4e", 0.2582, 0.0198, 0.7514], ["La", "2a", 0, 0, 0], ["Bi", "2d", 0.5, 0, 0.5], ["O", "4e", 0.1924, 0.0138, 0.2655], ["O", "4e", 0.2808, 0.7128, 0.039], ["O", "4e", 0.3314, 0.2379, 0.0401]], "relaxed_in": "r²SCAN", "before_relaxation": {"source": "a calculated one from the Alexandria database", "space_group": "P2_1/c", "cell": {"a": 6.293, "b": 6.295, "c": 10.849, "beta": 125.04}, "sites": [["Ba", "4e", 0.259, 0.0232, 0.7511], ["La", "2a", 0, 0, 0], ["Bi", "2d", 0.5, 0, 0.5], ["O", "4e", 0.1905, 0.016, 0.2632], ["O", "4e", 0.2768, 0.7137, 0.0388], ["O", "4e", 0.3304, 0.235, 0.0405]]}}, "notes_on_the_results": {"notes": ["Another structure of this formula, one from the Materials Project in space group C2/m, lies 1 meV per atom above the crystal, which counts as a tie, and has nearly the same volume.", "No moments survive from a start with parallel spins.", "The band gap is indirect, from the zone-boundary point k = (0, 0.5, 0.5) to Γ. The least direct gap lies at Γ. Here k is in the reciprocal axes of the conventional cell."]}, "run_times": {"relaxation_and_ground_state": ["The learned potential PET-MAD, first guess at the structure, which DFT may not use (20 atoms): 13 s on 4 vCPUs (Intel Xeon).", "r²SCAN single point, 2 runs (20 atoms): 13 s (24 k-points) and 19 s (36 k-points, spin-polarised) on 4 vCPUs (AMD EPYC).", "r²SCAN single point (20 atoms, 120 k-points): 13 s on 16 vCPUs (AMD EPYC).", "r²SCAN relaxation (20 atoms, 36 k-points, 5 steps): 12 s on 16 vCPUs (AMD EPYC).", "r²SCAN single point with band energies, 2 runs (20 atoms, 36 k-points): 9 s (bands at 30 k-points) and 13 s (bands at 85 k-points) on 16 vCPUs (AMD EPYC).", "r²SCAN+SOC single point with band energies (20 atoms, 24 k-points, bands at 12 k-points): 19 s on 16 vCPUs (AMD EPYC).", "Together these used 21 vCPU-minutes."]}}